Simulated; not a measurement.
{"formula": "Tm2(CO3)3", "space_group": "I2_13", "property": "refractive index and optical absorption", "method": {"name": "r²SCAN by independent particles, moved to HSE06's gap, without excitons, local fields, phonons or spin–orbit coupling", "program": "our DFT code", "known_error": "We have no test with 4f electrons held in the core, and in our tests on 54 other crystals with direct gaps over 1.2 eV, it missed the refractive index measured below the gap by 3% on average."}, "notes": ["The 4f electrons of Tm are held in the core, so every transition from or to them is missing, and the real crystal can absorb light below these onsets.", "The onsets share the error of HSE06's gap. In our tests on 19 crystals other than halides to which it gave over 6 eV, HSE06 missed the measured gap, mostly an edge of absorption, by 0.65 eV on average, and was usually too narrow.", "Coordinates of k are in the reciprocal axes of the conventional cell.", "The remaining notes are on the crystal's structure and ground state.", "Tm is calculated as trivalent, with its 4f electrons held in the core, so their moment and levels are left out. Its PAW file is pslibrary's, regenerated with an added f projector that was set by agreement with VASP.", "Tm's empty 4f level may really lie below the conduction band, and narrow the gap.", "The gap in r²SCAN is usually too narrow, unless a real 4f level lies inside it."], "values": {"refractive_index_at_long_wavelengths": 1.63, "electronic_permittivity": 2.65, "refractive_index_at_589_nm": 1.64, "abbe_number": 62, "onset_of_direct_absorption_at_1_per_μm_eV": 7.96, "onset_above_band_gap_eV": 0.08, "onset_of_direct_absorption_at_10_per_μm_eV": 8.14, "direct_absorption_at_589_nm_per_μm": 0, "efficiency_of_an_ideal_solar_cell_0.5_μm_thick_by_direct_absorption_percent": 0.0}, "structure": {"cell": {"a": 8.998}, "sites": [["Tm", "8a", 0.0299, 0.0299, 0.0299], ["C", "12b", 0.34, 0, 0.25], ["O", "12b", 0.4823, 0, 0.25], ["O", "24c", 0.0002, 0.1263, 0.2711]], "relaxed_in": "r²SCAN", "starting_structure": "a guess, made by putting other elements into another crystal's structure, and relaxing or resizing it with learned potentials"}, "ground_state": {"method": "r²SCAN", "program": "our DFT code", "energy_above_hull_meV_per_atom": 0, "magnetic_order_without_4f_moments": "none"}, "notes_on_the_results": {"notes": ["Every transition is moved up by 1.25 eV, which makes the least direct gap 7.96 eV, as in HSE06. The band gap in HSE06 is 7.87 eV, and without phonons nothing is absorbed between the two.", "The transition across r²SCAN's least direct gap, at a point near k = (0.66, 0, 0), is weak: its Kane energy 2|p|²/m is 0.17 eV, as a mean over polarisations. The first transition at that point whose mean Kane energy is 1 eV or more lies 0.35 eV higher.", "Up to 15 eV, the mean ε₂, smoothed by 0.1 eV, has peaks of 3.2 at 8.4 eV, 3.9 at 9.0 eV and 4.2 at 9.8 eV."]}, "run_times": {"this_property": ["Our DFT code, HSE06 single point with band energies (28 atoms, 3×3×3 k-mesh, bands at 4 k-points): 2.2 min on 16 vCPUs (Intel Xeon).", "Our DFT code, r²SCAN single point with independent-particle optics (28 atoms, 4×4×4 k-mesh, 199 bands, k·p interpolation between the k-points): 1.7 min on 4 vCPUs (Intel Xeon).", "Our DFT code, r²SCAN single point with independent-particle optics (28 atoms, 4×4×4 k-mesh, 1 k-point for the optics, 81 empty bands): 50 s on 4 vCPUs (Intel Xeon).", "Together these used 45 vCPU-minutes."]}}